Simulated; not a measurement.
{"formula": "Tl2Ni2TeO6", "space_group": "C2/m", "property": "magnetic ground state among collinear orders", "method": {"name": "r²SCAN+U (U = 2.4 eV on Ni)", "program": "dft", "known_error": "On oxides and halides with a U in our tests, it told rightly whether a magnet has a net moment or is an antiferromagnet in 158 of 184, missed measured ordered moments by 0.3 μB on average, and gave an order to 10 of 11 that really have none. Its competing phases and elements may have used any of our builds. Put on one zero, their energies agreed within 0.13 meV per atom in nine of ten, but about one magnetic run in fifty ended in another state."}, "notes": ["The moments are spins alone, and a site's is that within a sphere whose radius is about 0.4 of its atom's shortest bond.", "A label such as O2 counts that element's sites, in the structure's order.", "The values with spin–orbit coupling rest on a further run, with no atom moved and the spins started along c. All the others leave it out.", "In our tests on oxides of divalent Mn or Ni, the gap in r²SCAN with a U was mostly too narrow, by up to 1.8 eV.", "With spin–orbit coupling a gap in r²SCAN+U is usually too narrow, so it needn't be nearer the real one than the gap without."], "caution": "Some of these results are doubtful; see the notes after them.", "structure": {"cell": {"a": 5.32, "b": 9.175, "c": 6.824, "beta": 107.45}, "sites": [["Tl", "4g", 0, 0.1712, 0], ["Ni", "4h", 0, 0.3334, 0.5], ["Te", "2c", 0, 0, 0.5], ["O", "4i", 0.2493, 0, 0.3402], ["O", "8j", 0.2158, 0.1559, 0.6596]], "relaxed_in": "r²SCAN+U (U = 2.4 eV on Ni)", "starting_structure": "a calculated one from the Alexandria database"}, "values": {"magnetic_order": "antiferromagnetic", "kind_of_order_is_decided_in_this_method": true, "net_moment_μB_per_formula_unit": 0.0, "site_moments_μB": {"Ni": [1.69, -1.69], "O2": [0.07, -0.07]}, "with_spin_orbit": {"sizes_of_spin_moments_μB": {"Ni": 1.69}}, "without_it_on_the_same_k_points": {"sizes_of_spin_moments_μB": {"Ni": 1.69}}, "list_of_orders": [{"order": "the ground state's order (spins opposed in 1/3 of the Ni–Ni pairs at 3.07 Å, all at 5.30 Å, none at 5.32 Å, all at 6.72 Å and all at 6.82 Å)", "energy_meV_per_magnetic_atom": -4.8}, {"order": "spins opposed in 1/3 of the Ni–Ni pairs at 3.07 Å, all at 5.30 Å, none at 5.32 Å, none at 6.72 Å and none at 6.82 Å", "energy_meV_per_magnetic_atom": -4.3}, {"order": "spins opposed in 1/3 of the Ni–Ni pairs at 3.07 Å, half at 5.30 Å, all at 5.32 Å, half at 6.72 Å and none at 6.82 Å", "energy_meV_per_magnetic_atom": -4.1}, {"order": "spins opposed in 1/3 of the Ni–Ni pairs at 3.07 Å, half at 5.30 Å, all at 5.32 Å, half at 6.72 Å and all at 6.82 Å", "energy_meV_per_magnetic_atom": -4.0}, {"order": "spins opposed in all of the Ni–Ni pairs at 3.07 Å, none at 5.30 Å, none at 5.32 Å, none at 6.72 Å and all at 6.82 Å", "energy_meV_per_magnetic_atom": -0.9}, {"order": "parallel spins", "energy_meV_per_magnetic_atom": 0}]}, "ground_state": {"method": "r²SCAN+U", "program": "dft", "energy_above_hull_meV_per_atom": 15}, "notes_on_the_results": {"notes": ["By their coarse meshes of k-points, the list's energies can be several meV off.", "Spins are opposed in 1/3 of the Ni–Ni pairs at 3.06 Å.", "This is the lowest state found from 13 collinear starts. The list's distances and energies, per Ni, are from rougher runs with fewer k-points, on the structure relaxed from parallel spins. With the two compared states relaxed and with the full k-points, this state lies 4.5 meV per Ni below parallel spins. The list leaves out further states, from −0.7 up."]}}